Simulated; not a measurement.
{"formula": "Na2PuS3", "space_group": "C2/m", "property": "effective masses", "method": {"name": "r²SCAN without spin–orbit coupling or phonons, as the bare bands' conductivity masses, averaged over each edge's carriers at 300 K", "program": "The DFT code and BoltzTraP2 26.3.1", "known_error": "We have no test on magnets or on bands as narrow as its electrons', whose masses depend strongly on the functional, and whose real carriers often hop as small polarons."}, "notes": ["A carrier's mass is the harmonic mean over directions.", "The distance to the next band is the least at one k-point, among the states within 0.1 eV of the edge.", "A density-of-states mass is that of one band with both spins which would hold as many carriers.", "The moments are held in their order, which a real crystal may have lost at 300 K. Another order, even of nearly the same energy, can halve or double a heavy mass.", "In reality an actinide's 5f bands are much changed by spin–orbit coupling and by correlation, which are left out, so the figures for any edge that is made of them are only a rough guide.", "Coordinates of k are in the reciprocal axes of the conventional cell.", "The remaining notes are on the crystal's structure and ground state.", "A partly filled 5f shell has several states in r²SCAN, and a calculation can end in one that is up to 0.1 eV per atom above the lowest, with another gap and another ranking of the magnetic orders.", "r²SCAN puts the filled 5f levels of plutonium too high and the empty ones too low, so the real gap may be much wider than r²SCAN's.", "r²SCAN can choose the wrong magnetic order, or give one to a crystal that really has none."], "caution": "Some of these results are doubtful; see the notes after them.", "values": {"electron_mass_mₑ": 11, "electron_masses_by_direction_mₑ": {"at 9° from a": 5.2, "along b": 24, "at 9° from the normal to the ab plane": 35}, "electron_density_of_states_mass_mₑ": 9.1, "effective_density_of_conduction_states_at_300_K_per_cm3": 6.9e+20, "conduction_bottom_at": "near k = (0.1, 0.01, 0.21)", "distance_to_the_next_conduction_band_of_its_spin_eV": 0.0, "distance_to_the_conduction_bottom_of_the_other_spin_eV": 1.33, "hole_mass_mₑ": 1.4, "hole_masses_by_direction_mₑ": {"along b": 0.58, "at 5° from [101]": 5.0, "at 4° from [10−1]": 5.7}, "hole_density_of_states_mass_mₑ": 1.4, "effective_density_of_valence_states_at_300_K_per_cm3": 4.2e+19, "valence_top_at": "zone-boundary point k = (0, 1, 0.5)", "distance_to_the_next_valence_band_of_its_spin_eV": 0.08, "distance_to_the_valence_top_of_the_other_spin_eV": 0.85}, "structure": {"cell": {"a": 6.939, "b": 12.151, "c": 6.954, "beta": 109.88}, "sites": [["Na", "2a", 0, 0, 0], ["Na", "2d", 0, 0.5, 0.5], ["Na", "4g", 0, 0.3403, 0], ["Pu", "4h", 0, 0.167, 0.5], ["S", "4i", 0.2209, 0, 0.7294], ["S", "8j", 0.2459, 0.1784, 0.272]], "relaxed_in": "r²SCAN", "starting_structure": "a calculated one from the Alexandria database"}, "ground_state": {"method": "r²SCAN", "program": "dft", "energy_above_hull_meV_per_atom": 0, "magnetic_order": "ferromagnetic", "kind_of_order_is_decided_in_this_method": false}, "notes_on_the_results": {"notes": ["The gap of these bands, 0.54 eV, is well under HSE06's, 1.56, so their edges may be other states than the real ones, or have other shapes.", "The remaining notes are on the crystal's structure and ground state.", "The ground state's moments on plutonium are the spins alone, without the orbital moments that spin–orbit coupling brings. The real moments on plutonium, and their order, may be quite different, or they may vanish.", "The magnetic order is undecided, since the lowest states are too close to rank with confidence.", "The gap depends on the order: in r²SCAN and on the same k-points, another state, with opposed spins and no net moment, has a gap that is 0.06 eV wider."]}, "run_times": {"this_property": ["r²SCAN single point with band energies, 6 runs (12 atoms, 160 k-points, spin-polarised): from 46 s (bands at 1 k-point) to 2.0 min (bands at 300 k-points) on 16 vCPUs, summing to 7.7 min.", "BoltzTraP2, band interpolation and Boltzmann transport (12 atoms, 8 bands, 586 irreducible k-points): 9 s on 4 vCPUs (AMD EPYC).", "Together these used 2.1 vCPU-hours."]}}